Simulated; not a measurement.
{"formula": "Ba3Bi2O8", "space_group": "R-3m", "property": "Seebeck coefficient against doping and temperature", "of": {"carriers": "electrons"}, "method": {"name": "Boltzmann equation at a constant relaxation time, on HSE06's bands with spin–orbit coupling, as our own script fitted them to its levels and r²SCAN's", "program": "The DFT code and BoltzTraP2 26.3.1", "known_error": "In our only tests with gaps over 1 eV in r²SCAN, on three oxides and TiCoSb, whose gaps reach 2.2 eV, it fell short of all 14 measured coefficients, typically by a third."}, "notes": ["BoltzTraP2 interpolated the bands from 58 k-points that symmetry leaves distinct, and misses further points near the edges by about 4 meV.", "Each mass is that of one parabolic band with as many electrons and the same conductivity or Seebeck coefficient.", "The values without an axis are for grains of all orientations side by side.", "While one sign of carrier conducts, the coefficient depends on how the relaxation time changes with energy, and not on its length. The second set of values has scattering in proportion to the density of states, which in doped crystals missed measurements by more, nearly always falling short, and sometimes had the wrong sign.", "The highest power factor is sought among the dopings of 10¹⁷ to 10²¹ per cm³ that give the coefficient the carriers' own sign, and leave the Fermi level within 0.5 eV of the gap.", "Doping only moves the Fermi level in the static crystal's bands, which is crude at 10²¹ per cm³. Phonon drag and polarons are left out, and whether the crystal can be so doped or so heated isn't calculated.", "The remaining notes are on the crystal's structure and ground state.", "The gap in r²SCAN is typically 20 to 30% too narrow, by our tests."], "caution": "Some of these results are doubtful; see the notes after them.", "values": {"net_doping_per_cm3": [1e+18, 1e+19, 1e+20, 1e+21], "seebeck_coefficient_microvolt_per_K": {"300 K": [-372, -185, -56, null], "600 K": [-464, -270, -106, null], "900 K": [-520, -324, -147, null]}, "seebeck_coefficient_with_scattering_by_density_of_states_microvolt_per_K": {"300 K": [-321, -141, -29, null], "600 K": [-410, -218, -62, null], "900 K": [-461, -266, -92, null]}, "seebeck_coefficient_by_axis_microvolt_per_K": {"a": {"300 K": [-372, -185, -56, null], "600 K": [-464, -270, -106, null], "900 K": [-520, -324, -146, null]}, "c": {"300 K": [-372, -185, -56, null], "600 K": [-465, -270, -106, null], "900 K": [-521, -325, -148, null]}}, "conductivity_over_relaxation_time_1e18_per_ohm_m_s": {"300 K": [0.07, 0.69, 6.1, null], "600 K": [0.065, 0.65, 5.9, null], "900 K": [0.061, 0.6, 5.5, null]}, "conductivity_over_relaxation_time_by_axis_1e18_per_ohm_m_s": {"a": {"300 K": [0.063, 0.62, 5.5, null], "600 K": [0.059, 0.59, 5.3, null], "900 K": [0.055, 0.55, 5.0, null]}, "c": {"300 K": [0.082, 0.81, 7.2, null], "600 K": [0.077, 0.76, 6.9, null], "900 K": [0.072, 0.71, 6.6, null]}}, "fermi_level_above_the_conduction_band_bottom_eV": {"300 K": [-0.04, 0.03, 0.18, null], "600 K": [-0.15, -0.02, 0.17, null], "900 K": [-0.28, -0.09, 0.14, null]}, "conductivity_mass_in_electron_masses": {"300 K": [0.4, 0.41, 0.46, null], "600 K": [0.43, 0.44, 0.48, null], "900 K": [0.46, 0.47, 0.51, null]}, "seebeck_mass_in_electron_masses": {"300 K": [0.39, 0.39, 0.41, null], "600 K": [0.4, 0.4, 0.42, null], "900 K": [0.41, 0.41, 0.43, null]}, "highest_power_factor_over_relaxation_time_1e10_W_per_m_K2_s": {"300 K": 2.5, "600 K": 6.8, "900 K": 12}, "doping_at_that_power_factor_per_cm3": {"300 K": 2e+19, "600 K": 6e+19, "900 K": 1e+20}, "seebeck_coefficient_at_that_power_factor_microvolt_per_K": {"300 K": -137, "600 K": -136, "900 K": -138}, "gap_of_these_bands_eV": 2.94}, "structure": {"cell": {"a": 6.215, "c": 21.662}, "sites": [["Ba", "3a", 0, 0, 0], ["Ba", "6c", 0, 0, 0.199], ["Bi", "6c", 0, 0, 0.406], ["O", "6c", 0, 0, 0.3144], ["O", "18h", 0.1579, 0.8421, 0.1024]], "relaxed_in": "r²SCAN", "starting_structure": "a calculated one from the Open Quantum Materials Database"}, "ground_state": {"method": "r²SCAN", "program": "dft", "energy_above_hull_meV_per_atom": 99, "magnetic_order": "none"}, "notes_on_the_results": {"notes": ["The bands are r²SCAN's, corrected by a fit to HSE06's own levels at 50 k-points. Near the edges the fit misses a point that is left out of it by about 11 meV, on average.", "The bands have a gap of 2.94 eV, against a gap of 1.92 eV in r²SCAN with spin–orbit coupling.", "Within 0.3 eV of their bottom, the conduction bands have minima at Γ (one valley). Near the valence band's top the fit misses one of HSE06's own levels by 26 meV.", "A null Seebeck coefficient at one doping is where the Fermi level would lie over 0.5 eV beyond the gap, which wasn't calculated."]}, "run_times": {"this_property": ["r²SCAN+SOC single point with band energies, 4 runs (13 atoms, 50 k-points): from 9 s (bands at 12 k-points) to 19 s (bands at 38 k-points) on 16 vCPUs (AMD EPYC), summing to 53 s.", "Gaussian-process model of a hybrid's correction to the bands, 4 runs: 1 to 2 s each on 4 vCPUs (Intel Xeon), summing to 5 s.", "HSE06+SOC single point with band energies, 3 runs (13 atoms, 16 k-points, light settings): from 97 s (bands at 14 k-points) to 2.1 min (bands at 18 k-points) on 16 vCPUs (AMD EPYC), summing to 5.5 min.", "BoltzTraP2, band interpolation and Boltzmann transport (13 atoms, 18 bands, 58 irreducible k-points): 6 s on 4 vCPUs (Intel Xeon).", "BoltzTraP2, band interpolation and search for valleys (13 atoms, 18 bands, 58 irreducible k-points): 2 s on 4 vCPUs (Intel Xeon).", "Together these used 1.7 vCPU-hours."]}}